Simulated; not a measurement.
{"formula": "HfMo2O8", "space_group": "C2/c", "property": "point defect", "of": {"defect": "Pm on Hf's site"}, "method": {"name": "HSE06 supercell at one k-point, with the atoms held where r²SCAN left them after a search in PBEsol, and corrected for its size, with the 4f electrons of Pm held in the core, as many as Pm³⁺ has", "program": "VASP 6.6.1, with our DFT code for the band gap and the permittivities, and pydefect 0.10.1 for the correction", "known_error": "This sort of defect wasn't checked systematically, but donors' levels deeper than 0.1 eV were 0.3 eV from measured ones on average, and anion vacancies' 0.5 eV; any level at which the 4f shell of Pm gains or loses an electron is missing, and so is any charge that needs one; it binds localised holes less deeply than our study in r²SCAN, by up to 2 eV in the widest gaps."}, "notes": ["Charges from +1 to −1 were calculated, in a supercell of 88 atoms whose images lie 10.8 Å apart. There, at one mean-value k-point, away from Γ, VASP relaxed eight defect structures with PBEsol, and then, with r²SCAN, the best at each charge that the defect held. A relaxation stops, often at its first step in the second functional, once it is predicted to gain under 4 meV more in the first or 8 meV in the second, and that gain is counted. One that runs out of steps may have up to 50 meV left. The size correction (after Kumagai and Oba) uses a static permittivity of 10.8 to 15.3 by axis.", "VASP then ran HSE06 on three of the defect's structures and on the perfect cell, with the atoms held. Those are the states that were stable in r²SCAN or might become so, and the hybrid hasn't tested any other charge. The valence-band top is the perfect cell's highest level, moved by r²SCAN's step from its k-point to the true top, and the gap of 4.4 eV is HSE06's by our DFT code. These values leave out spin–orbit coupling, which hardly changes the ground state's gap.", "The 4f electrons of Pm are held in the core, so any band edge, level or trapping that they would bring is left out.", "This Pm has no valence electron left to give once the defect's charge is −1, so at +1 the further holes are on the host's atoms, some of which may have formed a new bond. Only the nearest neighbours are listed, so longer bonds may be left out.", "The remaining notes are on the crystal's structure and ground state.", "In a wide-gap oxide of Ti, V, Nb, Ta, Mo or W, the gap in r²SCAN is typically 0 to 15% below the measured edge of absorption, by our tests."], "caution": "Some of these results are doubtful; see the notes after them.", "values": {"host_band_gap_eV": 4.38, "stable_charges": [1, 0, -1], "transition_levels": [{"charges": "+1/0", "above_valence_band_eV": 0.65, "below_conduction_band_eV": 3.72}, {"charges": "0/-1", "above_valence_band_eV": 0.83, "below_conduction_band_eV": 3.55}]}, "structure": {"cell": {"a": 11.453, "b": 7.882, "c": 7.444, "beta": 122.28}, "sites": [["Hf", "4e", 0, 0.0192, 0.25], ["Mo", "8f", 0.2179, 0.278, 0.7577], ["O", "8f", 0.0931, 0.1127, 0.58], ["O", "8f", 0.1333, 0.4629, 0.6639], ["O", "8f", 0.1451, 0.2034, 0.2873], ["O", "8f", 0.1534, 0.1644, 0.9381]], "relaxed_in": "r²SCAN", "starting_structure": "a calculated one from the Materials Project"}, "ground_state": {"method": "r²SCAN", "program": "our DFT code", "energy_above_hull_meV_per_atom": 0, "magnetic_order": "none"}, "notes_on_the_results": {"notes": ["As the Fermi level rises through the gap, the defect's charge goes from +1 to 0, then −1. (+1/0) lies 0.65 eV above the valence-band top and 3.72 eV below the conduction-band bottom. (0/−1) lies 0.83 eV above the valence-band top and 3.55 eV below the conduction-band bottom.", "Counting from the valence-band top, the study from r²SCAN's energies, in the same gap, has (+1/0) unsettled at 0.35 eV; (0/−1) at 1.01 eV. That study's energy at a charge of 0 isn't plain r²SCAN's, whose self-interaction tends to spread a carrier. The trapped hole's energy is taken from its orbital, as calculated in the same structure without that carrier.", "At a charge of −1, it has 8 O at 2.31 to 2.48 Å, where Hf had 8 O at 2.11 to 2.29 Å. At a charge of 0, with one unpaired electron and 77% of the atoms' spin on two O, it has 8 O at 2.29 to 2.50 Å, where Hf had 8 O at 2.11 to 2.29 Å. At a charge of +1, it has 8 O at 2.23 to 2.49 Å, where Hf had 8 O at 2.11 to 2.29 Å, and 3 O atoms have moved 0.7 to 1.0 Å off their sites.", "At a charge of +1, HSE06 leaves a force of 1.4 eV/Å, net of any in the perfect cell, on an atom, so that state might gain up to some tenths of an eV by relaxing. With self-interaction taken out, the study in r²SCAN traps a hole 1.01 eV from the valence-band top, at a charge of 0. Methods can differ by half an eV or more on such a carrier, even on one structure.", "The charge 0 is stable by only 0.09 eV, which is within this method's error, so it may not be stable at all. In the study in r²SCAN, the last hole at a charge of +1 is bound hardly more deeply, if at all, than one that traps itself in the perfect crystal, which gains 0.54 eV with its self-interaction avoided. So it may belong or pass to the host, and that charge may not be stable. In such a compound of Mo, HSE06's gap may be too wide as well as too narrow, and the levels' depths err with it.", "Another form of this crystal is 3 meV per atom lower, so this one may be unstable to a distortion that this supercell can't hold."]}, "run_times": {"this_property": ["Our DFT code, r²SCAN single point (22 atoms, 36 k-points): 14 s on 4 vCPUs (AMD EPYC).", "Our DFT code, HSE06 single point with band energies (22 atoms, 3×3×3 k-mesh, bands at 3 k-points): 88 s on 16 vCPUs (AMD EPYC).", "Our DFT code, r²SCAN single point with band energies (22 atoms, 75 k-points, bands at 4 k-points): 17 s on 4 vCPUs (AMD EPYC).", "Our DFT code, r²SCAN DFPT Γ-point phonons, permittivity and Born charges with their ground state (22 atoms, 36 k-points, further k-points of its own for the field's response): 57 s on 16 vCPUs (AMD EPYC).", "pydefect, finite-size charge corrections, 17 runs: 2 to 5 s each on 4 vCPUs (AMD EPYC), summing to 57 s.", "Its runs, timed or not, include those on the perfect crystal, and the semilocal search for the defect's structures."]}}